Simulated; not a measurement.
{"series": "Ions by the loss of Cl from TiClₙ(OEt), in the gas", "what_changes": "the number of Cl ligands, n", "about": "These values are gathered from the members' own records, and the series may have further members that aren't given here. A pair of members is compared in the methods that have both. The methods disagree on it if two put it in opposite orders, each by more than any stated margin, and it's otherwise too close to tell if one is within that margin. Signs are counted likewise. A percentage is null where the mean size is within the margin. Agreement between methods doesn't show that they're right.", "quantities": [{"quantity": "the threshold at 0 K of dissociative attachment, with the electron on what is lost, in eV", "methods_and_checks": ["A threshold is the least energy that an electron has to bring for the parts at rest, with no barrier or resonance calculated, and a negative one means that the step gives out energy. Single points in PySCF, in a triple-zeta basis with diffuse functions (quadruple zeta for CCSD(T)), on ωB97X-D3(BJ) structures, with a shared spin–orbit shift and, unless the value is vertical, zero-point energy. A member may never have been made. Each ion has the lowest form that any start reached. Other isomers weren't searched for, and may lie lower. Thresholds of attachment aren't checked against measurements."], "members": [{"member": "e⁻ + TiCl(OEt) → Ti(OEt) + Cl⁻", "note": "The methods disagree on the spin of Ti(OEt): the doublet is lower in ωB97M-V, by up to 0.07 eV. The relaxed Ti(OEt) is taken as the quartet in every method.", "ωB97M-V": 1.7, "PBE0-D3(BJ)": 1.7, "r²SCAN-D4": 1.73, "B2GP-PLYP-D3(BJ)": 1.88, "CCSD(T)": 1.93}, {"member": "e⁻ + TiCl2(OEt) → TiCl(OEt) + Cl⁻", "ωB97M-V": 1.11, "PBE0-D3(BJ)": 1.19, "r²SCAN-D4": 1.32, "B2GP-PLYP-D3(BJ)": 1.23, "CCSD(T)": 1.3}, {"member": "e⁻ + TiCl3(OEt) → TiCl2(OEt) + Cl⁻", "note": "ωB97M-V is 0.38 eV from CCSD(T) for this value, so the main value is unsure.", "ωB97M-V": 0.22, "PBE0-D3(BJ)": 0.44, "r²SCAN-D4": 0.73, "B2GP-PLYP-D3(BJ)": 0.65, "CCSD(T)": 0.6}], "agreement": {"margin": 0.05, "all methods": {"on_each_member's_sign": {"agree": 3, "disagree": 0}, "on_each_pair's_order": {"agree": 3, "disagree": 0}}, "PBE0-D3(BJ) against ωB97M-V": {"on_each_member's_sign": {"agree": 3, "disagree": 0}, "on_each_pair's_order": {"agree": 3, "disagree": 0}, "mean_difference": 0.1, "mean_absolute_difference_as_percent_of_the_mean_size": 9.9, "mean_absolute_difference_in_changes_between_members_as_percent_of_their_mean_size": 14.9}, "r²SCAN-D4 against ωB97M-V": {"on_each_member's_sign": {"agree": 3, "disagree": 0}, "on_each_pair's_order": {"agree": 3, "disagree": 0}, "mean_difference": 0.25, "mean_absolute_difference_as_percent_of_the_mean_size": 24.8, "mean_absolute_difference_in_changes_between_members_as_percent_of_their_mean_size": 32.4}, "B2GP-PLYP-D3(BJ) against ωB97M-V": {"on_each_member's_sign": {"agree": 3, "disagree": 0}, "on_each_pair's_order": {"agree": 3, "disagree": 0}, "mean_difference": 0.243, "mean_absolute_difference_as_percent_of_the_mean_size": 24.1, "mean_absolute_difference_in_changes_between_members_as_percent_of_their_mean_size": 20.9}, "CCSD(T) against ωB97M-V": {"on_each_member's_sign": {"agree": 3, "disagree": 0}, "on_each_pair's_order": {"agree": 3, "disagree": 0}, "mean_difference": 0.267, "mean_absolute_difference_as_percent_of_the_mean_size": 26.4, "mean_absolute_difference_in_changes_between_members_as_percent_of_their_mean_size": 12.8}}}, {"quantity": "the threshold at 0 K of dissociative ionisation, in eV", "methods_and_checks": ["A threshold is the least energy that an electron has to bring for the parts at rest, with no barrier or resonance calculated, and a negative one means that the step gives out energy. Single points in PySCF, in a triple-zeta basis with diffuse functions (quadruple zeta for CCSD(T)), on ωB97X-D3(BJ) structures, with a shared spin–orbit shift and, unless the value is vertical, zero-point energy. A member may never have been made. Each ion has the lowest form that any start reached. Other isomers weren't searched for, and may lie lower. The check that follows covers only the members that are marked as within it. On 16 measured thresholds of dissociative ionisation (of halomethanes, three hydrides and three carbonyls), ωB97M-V is off by a mean of 0.25 eV (2.1%), which passes the limit of 3% that was set beforehand, as do its trends."], "members": [{"member": "e⁻ + TiCl(OEt) → Ti(OEt)⁺ + Cl + 2 e⁻", "ωB97M-V": 11.26, "PBE0-D3(BJ)": 11.24, "r²SCAN-D4": 11.26, "B2GP-PLYP-D3(BJ)": 11.29, "CCSD(T)": 11.37}, {"member": "e⁻ + TiCl2(OEt) → TiCl(OEt)⁺ + Cl + 2 e⁻", "ωB97M-V": 11.75, "PBE0-D3(BJ)": 11.74, "r²SCAN-D4": 11.83, "B2GP-PLYP-D3(BJ)": 11.75, "CCSD(T)": 11.91}, {"member": "e⁻ + TiCl3(OEt) → TiCl2(OEt)⁺ + Cl + 2 e⁻", "ωB97M-V": 12.03, "PBE0-D3(BJ)": 12.0, "r²SCAN-D4": 12.04, "B2GP-PLYP-D3(BJ)": 11.98, "CCSD(T)": 12.06}], "agreement": {"margin": 0.05, "all methods": {"on_each_member's_sign": {"agree": 3, "disagree": 0}, "on_each_pair's_order": {"agree": 3, "disagree": 0}}, "PBE0-D3(BJ) against ωB97M-V": {"on_each_member's_sign": {"agree": 3, "disagree": 0}, "on_each_pair's_order": {"agree": 3, "disagree": 0}, "mean_difference": -0.02, "mean_absolute_difference_as_percent_of_the_mean_size": 0.2, "mean_absolute_difference_in_changes_between_members_as_percent_of_their_mean_size": 2.6}, "r²SCAN-D4 against ωB97M-V": {"on_each_member's_sign": {"agree": 3, "disagree": 0}, "on_each_pair's_order": {"agree": 3, "disagree": 0}, "mean_difference": 0.03, "mean_absolute_difference_as_percent_of_the_mean_size": 0.3, "mean_absolute_difference_in_changes_between_members_as_percent_of_their_mean_size": 10.4}, "B2GP-PLYP-D3(BJ) against ωB97M-V": {"on_each_member's_sign": {"agree": 3, "disagree": 0}, "on_each_pair's_order": {"agree": 3, "disagree": 0}, "mean_difference": -0.00667, "mean_absolute_difference_as_percent_of_the_mean_size": 0.2, "mean_absolute_difference_in_changes_between_members_as_percent_of_their_mean_size": 10.4}, "CCSD(T) against ωB97M-V": {"on_each_member's_sign": {"agree": 3, "disagree": 0}, "on_each_pair's_order": {"agree": 3, "disagree": 0}, "mean_difference": 0.1, "mean_absolute_difference_as_percent_of_the_mean_size": 0.9, "mean_absolute_difference_in_changes_between_members_as_percent_of_their_mean_size": 16.9}}}, {"quantity": "the threshold at 0 K of dissociative attachment, with the electron on what remains, in eV", "methods_and_checks": ["A threshold is the least energy that an electron has to bring for the parts at rest, with no barrier or resonance calculated, and a negative one means that the step gives out energy. Single points in PySCF, in a triple-zeta basis with diffuse functions (quadruple zeta for CCSD(T)), on ωB97X-D3(BJ) structures, with a shared spin–orbit shift and, unless the value is vertical, zero-point energy. A member may never have been made. Each ion has the lowest form that any start reached. Other isomers weren't searched for, and may lie lower. Thresholds of attachment aren't checked against measurements."], "members": [{"member": "e⁻ + TiCl(OEt) → Ti(OEt)⁻ + Cl", "ωB97M-V": 4.5, "PBE0-D3(BJ)": 4.61, "r²SCAN-D4": 4.74, "B2GP-PLYP-D3(BJ)": 4.67, "CCSD(T)": 4.56}, {"member": "e⁻ + TiCl2(OEt) → TiCl(OEt)⁻ + Cl", "note": "In the reference determinant of B2GP-PLYP-D3(BJ), TiCl(OEt)⁻ is a mixture of spins (⟨S²⟩ is 0.98, against 0.75 for a pure doublet), which makes B2GP-PLYP-D3(BJ) less sure.", "ωB97M-V": 3.74, "PBE0-D3(BJ)": 4.0, "r²SCAN-D4": 4.19, "B2GP-PLYP-D3(BJ)": 3.98, "CCSD(T)": 3.89}, {"member": "e⁻ + TiCl3(OEt) → TiCl2(OEt)⁻ + Cl", "note": "ωB97M-V is 0.51 eV from CCSD(T) for this value, so the main value is unsure. CCSD(T) is unsure, since its triples move it by 0.89 eV for this value.", "ωB97M-V": 2.42, "PBE0-D3(BJ)": 2.67, "r²SCAN-D4": 3.17, "B2GP-PLYP-D3(BJ)": 2.96, "CCSD(T)": 2.93}], "agreement": {"margin": 0.05, "all methods": {"on_each_member's_sign": {"agree": 3, "disagree": 0}, "on_each_pair's_order": {"agree": 3, "disagree": 0}}, "PBE0-D3(BJ) against ωB97M-V": {"on_each_member's_sign": {"agree": 3, "disagree": 0}, "on_each_pair's_order": {"agree": 3, "disagree": 0}, "mean_difference": 0.207, "mean_absolute_difference_as_percent_of_the_mean_size": 5.8, "mean_absolute_difference_in_changes_between_members_as_percent_of_their_mean_size": 7.2}, "r²SCAN-D4 against ωB97M-V": {"on_each_member's_sign": {"agree": 3, "disagree": 0}, "on_each_pair's_order": {"agree": 3, "disagree": 0}, "mean_difference": 0.48, "mean_absolute_difference_as_percent_of_the_mean_size": 13.5, "mean_absolute_difference_in_changes_between_members_as_percent_of_their_mean_size": 24.5}, "B2GP-PLYP-D3(BJ) against ωB97M-V": {"on_each_member's_sign": {"agree": 3, "disagree": 0}, "on_each_pair's_order": {"agree": 3, "disagree": 0}, "mean_difference": 0.317, "mean_absolute_difference_as_percent_of_the_mean_size": 8.9, "mean_absolute_difference_in_changes_between_members_as_percent_of_their_mean_size": 17.8}, "CCSD(T) against ωB97M-V": {"on_each_member's_sign": {"agree": 3, "disagree": 0}, "on_each_pair's_order": {"agree": 3, "disagree": 0}, "mean_difference": 0.24, "mean_absolute_difference_as_percent_of_the_mean_size": 6.8, "mean_absolute_difference_in_changes_between_members_as_percent_of_their_mean_size": 21.6}}}]}